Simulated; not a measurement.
{"formula": "Ag3Au", "space_group": "Pmmm", "property": "electric field gradients and quadrupole couplings", "method": {"name": "r²SCAN", "program": "dft", "known_error": "These runs use's own PAW data, which differ from the ground state's."}, "notes": ["The gradients are for atoms at rest. Vzz is the tensor's principal value of largest size. A coupling is the size of eQVzz/h, for the isotope's tabulated quadrupole moment Q (Stone, IAEA, INDC(NDS)-0833, 2021). A site's number counts its element's sites in the structure's order.", "Spin–orbit coupling is left out, which can move the gradients at and beside Au. In our tests it moved some heavy elements' by next to nothing, and Bi's in Bi₂Se₃ by over half."], "caution": "Some of these results are doubtful; see the notes after them.", "structure": {"cell": {"a": 2.886, "b": 4.145, "c": 5.791}, "sites": [["Ag", "1a", 0, 0, 0], ["Ag", "2t", 0.5, 0.5, 0.2487], ["Au", "1c", 0, 0, 0.5]], "relaxed_in": "r²SCAN", "starting_structure": "a calculated one from the Alexandria database"}, "values": {"sites": {"Ag1": {"Vzz_1e21_V_per_m2": -1.74, "asymmetry": 0.66}, "Ag2": {"Vzz_1e21_V_per_m2": -1.21, "asymmetry": 0.19}, "Au": {"Vzz_1e21_V_per_m2": -6.09, "asymmetry": 0.61, "Vzz_axis": "along a (towards a neighbouring Au)", "isotope": "197Au", "quadrupole_coupling_size_MHz": 80.5, "highest_NQR_line_MHz": 42.7}}}, "ground_state": {"method": "r²SCAN", "program": "dft", "energy_above_hull_meV_per_atom": 9, "magnetic_order": "none"}, "notes_on_the_results": {"notes": ["By Löwdin's projections in the DFT code, Au's d orbitals hold 9.80 electrons, and dxy + dx²−y² − (dxz + dyz)/2 − dz² is +0.02, with z along the axis of Vzz. These counts move charge from anions to cations, so they compare only between sites with like neighbours, and to about 0.03 electron. A positive imbalance makes Vzz more positive, but uneven p orbitals, which aren't counted, often outweigh it.", "The gradient at Au is less sure than the known error says. Those of linear gold(I) were 11 to 38% too small, and those of square-planar gold(III) up to 1.9 mm/s off, most of all where the measured one is near zero.", "At Ag1 and Ag2, a coarser mesh of k-points may change the gradient by up to a quarter, or by 0.04 × 10²¹ V/m² where it is small.", "The remaining notes are on the crystal's structure and ground state.", "The crystal's relaxation began in space group P2/m with 4 atoms in the primitive cell, and ended within 0.03 Å of the higher symmetry of space group Pmmm.", "The crystal lies 9 meV per atom above another structure of this formula, one from the Materials Project in space group Pm-3m."]}, "run_times": {"this_property": ["r²SCAN single point with electric field gradients (4 atoms, 14,364 k-points): 68 s on 16 vCPUs (Intel Xeon).", "r²SCAN single point with electric field gradients on a coarser k-mesh as a check (4 atoms, 5,460 k-points): 2.1 min on 4 vCPUs (Intel Xeon).", "r²SCAN single point (4 atoms, 2,816 k-points): 18 s on 16 vCPUs (AMD EPYC).", "Together these used 32 vCPU-minutes."]}}